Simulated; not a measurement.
{"formula": "K3YPu2S6", "space_group": "C2/m", "property": "magnetic ordering temperature, exchange couplings and magnons", "method": {"name": "r²SCAN+rVV10 fit to collinear orders' energies, with a classical Monte Carlo", "program": "The DFT code and UppASD 6.0.2", "known_error": "Our tests had too few crystals with such spins to give its error."}, "notes": ["These values belong to the calculated collinear order, which may well not be the real one, and another order would have others.", "The couplings are from the energies of collinear orders, with the relaxed crystal held. 16 runs were made, in cells of up to 48 atoms. The k-meshes have 16 to 64 points. The order's distortion, which is averaged out of the structure, is left out of these runs too. It lowers the calculated order, so the model can understate that order's stability and its ordering temperature.", "The Curie–Weiss temperature is much rougher than an ordering temperature, and can have the wrong sign where couplings compete.", "With the same couplings, quantum spins S would have mean-field and Curie–Weiss temperatures (S + 1)/S times as large as these classical ones.", "The remaining notes are on the crystal's structure and ground state.", "A partly filled 5f shell has several states in r²SCAN, and a calculation can end in one that is up to 0.1 eV per atom above the lowest, with another gap and another ranking of the magnetic orders.", "r²SCAN puts the filled 5f levels of plutonium too high and the empty ones too low, so the real gap may be much wider than r²SCAN's.", "With spin–orbit coupling a gap in r²SCAN+rVV10 is usually too narrow, so it needn't be nearer the real one than the gap without.", "r²SCAN+rVV10 can choose the wrong magnetic order, or give one to a crystal that really has none."], "caution": "Some of these results are doubtful; see the notes after them.", "structure": {"cell": {"a": 7.105, "b": 12.308, "c": 7.614, "beta": 108.06}, "sites": [["K", "2a", 0, 0, 0], ["K", "4g", 0, 0.3327, 0], ["Y", "2d", 0, 0.5, 0.5], ["Pu", "4h", 0, 0.1666, 0.5], ["S", "4i", 0.2403, 0, 0.7057], ["S", "8j", 0.2327, 0.3359, 0.7056]], "relaxed_in": "r²SCAN+rVV10", "starting_structure": "a calculated one from the Alexandria database"}, "values": {"neel_temperature_K": null}, "ground_state": {"method": "r²SCAN+rVV10", "program": "dft", "energy_above_hull_meV_per_atom": 0, "magnetic_order": "antiferromagnetic"}, "notes_on_the_results": {"notes": ["The fit is too poor for any of the figures below to be given as a value. Such a misfit comes from couplings of more than two spins, from orbitals that are filled differently in different orders, or from longer couplings than could be fitted.", "They are fitted to E = −Σ J e·e over pairs of unit vectors, so a positive J favours parallel spins. There are 7 couplings, out to 8.2 Å, which take in those of longer bonds. Of the couplings, 3 are too small to tell from none, and taken as none. The fit has no separate term for one bond within that reach, at 8.21 Å, so its coupling is either missing or taken in by others. The fit misses the energies by 1.4 meV per spin, where those energies span 13 meV per spin. The spins are Pu 5.0 μB, by the orders' net moments. Spin–orbit coupling is left out, and the functional describes the f moments of Pu badly, so what follows may be far from the truth.", "The chief couplings in meV, each with the first atom's number of such neighbours and how their spins lie: Pu–Pu +3.22 (1 at 4.10 Å, parallel), +2.30 (2 at 4.10 Å, half opposed), −2.13 (2 at 7.11 Å, opposed), −0.69 (4 at 7.11 Å, half opposed).", "All of one atom's couplings add up to: Pu +7.47 meV. In such a sum each counts as positive where it favours this order. In the model, parallel spins lie 3.3 meV per spin above this order, with the structure held.", "Cooled in UppASD, the model ends in a spiral or canted state, 0.05 meV per spin below this order. That gain is 1.3% of the cooled state's energy. In that state the Pu–Pu pairs at 4.10 Å that are opposed in this order have a mean cosine of +0.12, and the Pu–Pu pairs at 7.11 Å that are opposed in this order have a mean cosine of −0.42. The gain is under twice what the fit misses its own energies by, so it doesn't show which state is really lower.", "In a classical Monte Carlo (UppASD) the cooled state orders at 3.4 K, against 29 K in mean field. That state isn't the collinear order that was calculated. In one direction its order has next to no stiffness, since its layers or chains are hardly coupled or since couplings cancel, and a lone layer or chain of such spins never quite orders. So the Monte Carlo's figure is only an estimate: the temperature at which the order spreads across the finite sample that was simulated, or across one of its layers. Whether and where the real crystal orders would depend on its anisotropy and on quantum fluctuations, which are left out. The Curie–Weiss temperature is +3.1 K for these classical spins.", "The remaining notes are on the crystal's structure and ground state.", "The ground state's moments on plutonium are the spins alone, without the orbital moments that spin–orbit coupling brings. The real moments on plutonium, and their order, may be quite different, or they may vanish.", "In its magnetic order, a distortion shifts atoms by up to 0.01 Å, which is averaged out in the structure that is given.", "The ground state's band edges weren't searched for again with spin–orbit coupling, so its gap with that may be too wide."]}, "run_times": {"this_property": ["r²SCAN+rVV10 single point, 16 runs (spin-polarised): from 54 s (24 atoms, 30 k-points) to 15 min (48 atoms, 16 k-points) on 16 vCPUs (Intel Xeon), summing to 71 min.", "UppASD, classical Heisenberg Monte Carlo temperature scan with the model's ground state (8 spins and 36 couplings per cell, supercells of some thousands of spins): 44 s on 16 vCPUs (Intel Xeon).", "Together these used 19 vCPU-hours."]}}